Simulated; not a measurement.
{"formula": "CrNpSe4", "space_group": "P2/m", "property": "effective masses", "method": {"name": "r²SCAN+rVV10 without spin–orbit coupling or phonons, as the bare bands' conductivity masses, averaged over each edge's carriers at 300 K", "program": "The DFT code and BoltzTraP2 26.3.1"}, "notes": ["The layers lie in the ab plane.", "A carrier's mass is the harmonic mean over directions.", "The distance to the next band is the least at one k-point, among the states within 0.1 eV of the edge.", "The moments are held in their order, which a real crystal may have lost at 300 K. Another order, even of nearly the same energy, can halve or double a heavy mass.", "Values are capped at 50 mₑ. A heavier mass is only rough, and the interpolation's noise can make it far too light.", "In reality an actinide's 5f bands are much changed by spin–orbit coupling and by correlation, which are left out, so the figures for any edge that is made of them are only a rough guide.", "The remaining notes are on the crystal's structure and ground state.", "A partly filled 5f shell has several states in r²SCAN, and a calculation can end in one that is up to 0.1 eV per atom above the lowest, with another gap and another ranking of the magnetic orders.", "The ground state's moments on neptunium are the spins alone, without the orbital moments that spin–orbit coupling brings. The real moments on neptunium, and their order, may be quite different, or they may vanish.", "r²SCAN puts the filled 5f levels of neptunium too high and the empty ones too low, so the real gap may be much wider than r²SCAN's.", "The ground state's two gaps alone don't show whether spin–orbit coupling has inverted the bands.", "With spin–orbit coupling a gap in r²SCAN+rVV10 is usually too narrow, unless the bands are inverted, so it needn't be nearer the real one than the gap without.", "r²SCAN+rVV10 can choose the wrong magnetic order, or give one to a crystal that really has none."], "caution": "Some of these results are doubtful; see the notes after them.", "structure": {"cell": {"a": 6.349, "b": 3.857, "c": 6.133, "beta": 89.91}, "sites": [["Cr", "1a", 0, 0, 0], ["Np", "1e", 0.5, 0.5, 0], ["Se", "2m", 0.3129, 0, 0.7411], ["Se", "2n", 0.1419, 0.5, 0.2382]], "relaxed_in": "r²SCAN+rVV10", "starting_structure": "a calculated one from the Alexandria database"}, "values": {"electron_mass_mₑ": 2.7, "electron_masses_by_direction_mₑ": {"along a": 1.6, "along b": 2.2, "along c": "over 50"}, "electron_mass_within_layers_mₑ": 1.8, "electron_density_of_states_mass_mₑ": 3.8, "effective_density_of_conduction_states_at_300_K_per_cm3": 1.9e+20, "distance_to_the_next_conduction_band_of_its_spin_eV": 0.1, "hole_mass_mₑ": 3.8, "hole_masses_by_direction_mₑ": {"along b": 1.3, "along a": "over 50", "along c": "over 50"}, "hole_mass_within_layers_mₑ": 2.5, "hole_density_of_states_mass_mₑ": 8.3, "effective_density_of_valence_states_at_300_K_per_cm3": 6e+20, "distance_to_the_next_valence_band_of_its_spin_eV": 0.17}, "ground_state": {"method": "r²SCAN+rVV10", "program": "dft", "energy_above_hull_meV_per_atom": 136, "magnetic_order": "antiferromagnetic"}, "notes_on_the_results": {"notes": ["Spin–orbit coupling, which is left out, takes much of r²SCAN+rVV10's gap, so the real masses may be far from these, and even several times lighter.", "Electrons: 1.55 mₑ along a, 2.21 along b and 120 along c, with a harmonic mean of 2.71. Within the layers the mass runs from 1.55 mₑ along a to 2.21 along b, with a harmonic mean of 1.82. Their density-of-states mass, with all bands and valleys, is 3.84 mₑ. At the edge's own wavevector, the next band of its spin lies 0.18 eV higher. Among the states within 0.1 eV of the edge, that vertical distance falls to about 0.10 eV.", "Holes: 1.27 mₑ along b, 160 along a and 2300 along c, with a harmonic mean of 3.77. Within the layers the mass runs from 1.27 mₑ along b to 160 along a, with a harmonic mean of 2.52, or 2.47 with the heavier counted as 50. Their density-of-states mass, with all bands and valleys, is 8.33 mₑ. At the edge's own wavevector, the next band of its spin lies 0.28 eV lower. Among the states within 0.1 eV of the edge, that vertical distance falls to about 0.17 eV.", "The gap of these bands, 0.49 eV, is well under HSE06's, 0.91, so their edges may be other states than the real ones, or have other shapes.", "The real crystal may be a metal, without these band edges.", "The magnetic cell is twice as large as the crystal's primitive cell. That folds the bands, so the next band can be the same one, brought from another wavevector."], "on_the_method": {"known_error": "We have no test on magnets or on bands as narrow as its holes', whose masses depend strongly on the functional, and whose real carriers often hop as small polarons."}}, "run_times": {"this_property": ["r²SCAN+rVV10 single point with band energies, 6 runs (12 atoms, 120 k-points, spin-polarised): from 36 s (bands at 1 k-point) to 2.4 min (bands at 261 k-points) on 16 vCPUs, summing to 7.4 min.", "BoltzTraP2, band interpolation and Boltzmann transport (12 atoms, 12 bands, 562 irreducible k-points): 6 s on 4 vCPUs (AMD EPYC).", "Together these used 2.0 vCPU-hours."]}}